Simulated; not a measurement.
{"property": "XPS core-level shifts at a defect", "host": "wurtzite GaN", "formula": "GaN", "space_group": "P6_3mc", "defect": "P on a site of N next to an interstitial F", "symbol": "P_N–F_i(-1)", "charge": -1, "series": ["Core-level shifts of P in wurtzite GaN", "Core-level shifts of F in wurtzite GaN", "Core-level shifts of the host's atoms around a guest on a site of N next to an interstitial F in wurtzite GaN"], "method": "Every value is calculated by DFT, and not measured, in the plane-wave PAW program VASP 6.6.1. The cell has 156 sites, on a lattice from r²SCAN in our DFT code, with one mean-value k-point, a cutoff of 410 eV, a finer grid for the density than usual and the PAW files F, Ga_d_GW, N and P_GW. The start is the lowest state of this charge in an earlier search of many sites, shapes and spins, in r²SCAN and HSE06. Its relaxation is in the meta-GGA r²SCAN, as a closed shell. That state's bonds, charges and core levels are used to choose at most three atoms, within 5.5 Å of the defect. On that structure, r²SCAN, the screened hybrid HSE06 and the GGA PBEsol give each one's binding energy as the difference of two total energies (ΔSCF), without and with a whole core hole. Its electron leaves the cell, the valence electrons relax, and the atoms and the other core electrons are held. The hole has no spin, and there is no spin–orbit coupling. Such an energy holds a constant of the PAW file, so only its shift is given, from a reference in the same supercell. Our own code aligns each cell with the perfect one by its far atoms' core levels, and takes out the potential of a charged defect's images, as Kumagai and Oba's point charges (Phys. Rev. B 89, 195205) in the crystal's calculated static permittivity. Bader charges are from critic2, with the smooth valence density summed in the whole density's basins, so they can differ from all-electron ones. The warm-ups start from neutral atoms' density, which in a charged cell draws a harmless warning from VASP's mixer (BRMIX).", "definitions": "A positive shift is to a higher binding energy. It's that between two peaks of one sample, with one Fermi level, in the limit of few defects. A defect that moves the Fermi level also moves all the peaks together, which isn't counted. A charged defect's own potential is counted, with no screening by free carriers or by a nearby defect of the other sign. The initial-state part is from the Kohn–Sham core level in the ground state, and the screening part is the rest, which is negative where the electrons screen the hole better than at the reference. The final state is the one that an SCF with a closed shell reached, and there are no satellites, widths or intensities. Few atoms lie beside a dilute defect, so a shift doesn't show that its peak could be seen. A small v is a vacancy.", "lab_check": "This method missed its lab check, whose mark was a mean miss of 25%. On 36 shifts of a host's atom with one or two known bonds changed, r²SCAN's mean miss was 0.63 eV, or 56% of the measured shifts' mean size (59% in HSE06 and 52% in PBEsol). Of the 34 that were measured at 0.3 eV or more, it gave 33 the right sign and 1 almost no shift, but it gave the smaller shift of Si–H in silicon the wrong sign. All are lines of O, C, Si, Ge or As, so no metal's line was checked, and none was measured at a lone defect in a bulk crystal. They are of the same bond at a surface, at an interface or in a film, where its strain, screening and charge differ. Our shift was too large in 13 of the 14 where our defect was charged (mostly O–H), and too small in 15 of the 22 where it was neutral. On 6 shifts between two forms of a guest, mostly in heavily doped or implanted samples, r²SCAN's mean miss was 2.55 eV (89%), with every sign right. Most of that miss is from two shifts in SiO₂ between forms of opposite charge, which it made about 2.5 times too large.", "known_error": "In our tests in r²SCAN, a cell about twice as large moved 35 shifts at 16 charged defects by a mean 0.02 eV (1.5% of their mean size) and at most 0.08, and 12 shifts at 6 neutral ones by a mean 0.04 eV (6%) and at most 0.15, at a deep defect in silicon. A cutoff of 600 eV with harder PAW files for the light elements moved 20 shifts by a mean 0.01 eV (0.7%). Like atoms' core levels in the perfect cells differ by up to 0.04 eV, and mostly by under 0.01, so a shift of under 0.1 eV means little. Searching 61 defects again, with three times the random moves, found a lower state at 7 of their 183 stable charges (4%).", "notes": ["In our tests on a few gas molecules, the frozen core of this PAW file for P made P 2p shifts about 8% larger than all-electron ΔSCF's in PySCF."], "lines": [{"line": "P 2p", "atom": "P1", "which": "the defect's own P", "neighbours_in_r²SCAN": "4 Ga at 2.15 to 2.25 Å and 1 F at 2.37 Å", "Bader_charge_in_r²SCAN_e": -0.97, "against": "the line of P_Ga(+2) in the same crystal", "shift_eV": {"r²SCAN": -6.74, "HSE06": -6.89, "PBEsol": -6.29}, "agreement_between_methods": "The three methods agree on the sign. They span 0.60 eV, or 9% of their mean size.", "parts_in_r²SCAN_eV": {"initial_state": -6.25, "screening": -0.49}, "alignment_and_images_included_in_r²SCAN_eV": -0.89, "reference_sites_in_r²SCAN": [{"neighbours": "4 N at 1.69 to 1.70 Å", "Bader_charge_e": 3.33}]}, {"line": "F 1s", "atom": "F2", "which": "the defect's own F", "neighbours_in_r²SCAN": "3 Ga at 1.95 to 2.13 Å, 5 N at 2.34 to 2.47 Å and 1 P at 2.37 Å", "Bader_charge_in_r²SCAN_e": -0.84, "against": "the line of F_N(+2) in the same crystal", "shift_eV": {"r²SCAN": -3.76, "HSE06": -3.89, "PBEsol": -3.52}, "agreement_between_methods": "The three methods agree on the sign. They span 0.37 eV, or 10% of their mean size.", "parts_in_r²SCAN_eV": {"initial_state": -4.24, "screening": 0.48}, "alignment_and_images_included_in_r²SCAN_eV": -0.88, "reference_sites_in_r²SCAN": [{"neighbours": "4 Ga at 2.19 to 2.28 Å", "Bader_charge_e": -0.83}]}, {"line": "Ga 2p", "atom": "Ga6", "which": "the Ga whose bonds the defect changes most, or one of several such, which is on or near a site of its own, 2.2 Å from the nearest part of the defect", "neighbours_in_r²SCAN": "3 N at 1.94 Å and 1 P at 2.15 Å", "Bader_charge_in_r²SCAN_e": 1.4, "against": "the line of Ga in the perfect crystal", "shift_eV": {"r²SCAN": -0.56, "HSE06": -0.58, "PBEsol": -0.54}, "agreement_between_methods": "The three methods agree on the sign. They span 0.04 eV, or 7% of their mean size.", "parts_in_r²SCAN_eV": {"initial_state": -0.3, "screening": -0.26}, "alignment_and_images_included_in_r²SCAN_eV": -0.21, "reference_sites_in_r²SCAN": [{"neighbours": "4 N at 1.95 Å", "Bader_charge_e": 1.61}]}], "structure_in_r²SCAN": {"shape": "One P lies on a 4-fold site of N, with 4 Ga at 2.15 to 2.25 Å and 1 F at 2.37 Å. One F lies between the sites, with 3 Ga at 1.95 to 2.13 Å, 5 N at 2.34 to 2.47 Å and 1 P at 2.37 Å. Those two atoms are 2.37 Å apart.", "largest_force_eV_per_Å": 0.02, "triplet_above_the_closed_shell_at_this_structure_and_k_point_eV": 2.89, "nearest_and_most_shifted_atoms": {"columns": "atom, x, y and z (Å from the defect's middle), Bader charge (e), and initial-state shift (eV; F 1s, Ga 2p, N 1s and P 2p) from its own site in the perfect crystal, or for one of the defect's own atoms from its reference", "rows": ["P1 0.877 0.503 0.620 -0.97 -6.25", "F2 -0.877 -0.502 -0.620 -0.84 -4.24", "Ga3 -0.842 -2.293 -1.383 +1.70 -0.60", "Ga4 -2.414 0.421 -1.385 +1.70 -0.59", "Ga5 0.750 0.434 -1.621 +1.52 -0.52", "Ga6 2.631 1.512 1.358 +1.40 -0.30", "Ga7 0.748 -1.616 1.284 +1.43 -0.35", "Ga8 -1.023 1.448 1.283 +1.43 -0.34", "N9 -0.864 -2.476 0.633 -1.58 -0.74", "N10 -2.582 0.493 0.634 -1.58 -0.73", "N11 -2.508 -1.447 -2.104 -1.62 -0.84", "N12 -0.865 1.436 -2.140 -1.61 -0.77", "N13 0.815 -1.466 -2.137 -1.61 -0.77", "Ga14 -2.406 -1.388 1.204 +1.63 -0.31", "Ga15 0.767 0.441 3.763 +1.62 -0.16", "N16 2.428 3.284 0.585 -1.61 -0.31"]}, "references": {"F_N(+2)": "One F lies on a 4-fold site of N, with 4 Ga at 2.19 to 2.28 Å.", "P_Ga(+2)": "One P lies on a 4-fold site of Ga, with 4 N at 1.69 to 1.70 Å."}, "primitive_cell_Å": ["3.1839 0.0000 0.0000", "-1.5920 2.7574 0.0000", "0.0000 0.0000 5.1846"], "supercell_matrix": [[3, -1, 1], [-2, -3, 2], [1, -2, -2]], "nearest_image_Å": 12.6}, "run_times": ["r²SCAN relaxation in VASP, with core levels and a triplet's single point, 3 runs (156 to 157 atoms): 953 to 1,643 s each on 16 vCPUs (AMD EPYC).", "r²SCAN relaxation of the perfect cell in VASP, with core levels (156 atoms): 701 s on 16 vCPUs (AMD EPYC).", "r²SCAN single point in VASP, and its Bader charges in critic2, 4 runs (156 to 157 atoms): 404 to 791 s each on 16 vCPUs (AMD EPYC).", "r²SCAN single points without a core hole and with each, in VASP, from a semilocal warm-up, 5 runs (156 to 157 atoms): 570 to 1,625 s each on 16 vCPUs (AMD EPYC).", "HSE06 single point without a core hole, in VASP, from a semilocal warm-up, 4 runs (156 to 157 atoms): 2,186 to 3,724 s each on 16 vCPUs (AMD EPYC, Intel Xeon).", "HSE06 single point with a core hole, in VASP, from a semilocal warm-up, 7 runs (156 to 157 atoms): 1,786 to 3,754 s each on 16 vCPUs (AMD EPYC, Intel Xeon).", "PBEsol single points without a core hole and with each, in VASP, from a semilocal warm-up, 5 runs (156 to 157 atoms): 486 to 920 s each on 16 vCPUs (AMD EPYC).", "PBEsol single point without a core hole, in VASP, from a semilocal warm-up (156 atoms): 181 s on 16 vCPUs (Intel Xeon)."]}